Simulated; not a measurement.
{"fragment": "BC", "formula": "BC", "face": "RhAl(110)", "about": "Part of a survey of atoms and small clusters of C, B, Si and P, some with N or O, which a precursor or co-reactant might leave in the thermal atomic layer deposition of RhAl on itself. The slab was cut from the crystal at rev-vdW-DF2's lattice (a = 2.990 Å), and is 6.4 Å thick, with its lowest 50% of atoms held and Al and Rh outermost. In rev-vdW-DF2 it had the lowest surface energy of 8 endings of 5 low-index faces that aren't polar, each in its smallest cell, at chemical potentials midway between those of the film's equilibria with its two neighbouring solids. In rev-vdW-DF2's tests of this slab with Cl, CO and an adatom, a finer k-mesh than the energies' moved an energy of adsorption by up to 0.04 eV (2.3%), a wider cell (where the site was the same) by 0.009 eV (0.5%), and more held layers by 0.06 eV (3.7%), where the percentages are of those energies' mean size.", "method": "Plane-wave PAW DFT. rev-vdW-DF2 made the structures and vibrations, from starts that learned potentials proposed, and r²SCAN+rVV10, optB88-vdW and RPBE are single points on those structures. optB88-vdW is close kin to rev-vdW-DF2, so their agreement shows little, and RPBE has no dispersion, so it binds large fragments too weakly. A star marks what is adsorbed. Each fragment is alone in its cell on a clean face, where a film that grows is crowded and rough. Energies are electronic, with no zero-point energy unless they say so. The slab is Al32Rh32, with its lowest 32 atoms held, in a cell of 1.01 nm² by 20 Å, with a dipole correction. Its k-mesh is 2×2 shifted for structures and 3×3 for energies, which are extrapolated from a Gaussian smearing of 0.2 eV. Each energy had a search for lower electronic states. rev-vdW-DF2's also tested for a magnet, and the other methods have spin only where it found one. Free molecules and solids were relaxed in rev-vdW-DF2 too, in cells and meshes of their own, and each method has one cutoff for them and the slab. Atoms count as bonded within 1.22 times the sum of their covalent radii plus 0.1 Å, and hollows of different stacking aren't told apart. Wavenumbers are with the slab held still, so by the reduced mass the stretch of a bond to one of its atoms is too low, by up to about half where that atom is much the lighter.", "search": "The learned potential PET-MAD relaxed 40 starts, which were made by docking it at random sites. It then tried 16 changes to the lowest. Another learned potential relaxed 48 more starts. DFT relaxed 3 of the proposed structures.", "known_errors": ["Against 9 binding energies of H, O and small molecules on Ru, Rh and Ir, derived from measurements, the mean absolute error was 0.33 eV (29% of the mean size) in rev-vdW-DF2, 0.49 (43%) in r²SCAN+rVV10, 0.33 (29%) in optB88-vdW and 0.29 (25%) in RPBE. In rev-vdW-DF2, all of them were too strong. RPBE's error is mostly that of NH₃ and two alkanes, which it binds too weakly or not at all. In rev-vdW-DF2, 7 differences between them of over 0.2 eV (0.61 on average) were 25% off, and 100% had the right sign. So rev-vdW-DF2 missed our pass mark (0.2 eV and 25%, with differences under 50% off and 85% right in sign). Trends between faces are barely tested. No measured case had a halogen, a precursor or a large ligand, or was on Mo or a compound.", "No measured case had B, Si, P, a bare cluster or a C–C scission, and the error in an energy of formation grows with each atom.", "A random 75 early fragments were searched again, about three times as hard and from another seed. In rev-vdW-DF2 that found a state over 0.1 eV lower (3% of a mean formation energy) in 6 of them, by at most 0.8 eV. The larger ones among them had had about 50 to 65 starts on PET-MAD, where later ones have 112."], "formation_energy_eV": {"reaction": "BH3(g) + CH4(g) → BC* + 3.5 H2(g)", "rev-vdW-DF2": 1.54, "r²SCAN+rVV10": 1.63, "optB88-vdW": 1.64, "RPBE": 2.13, "range": "0.59 eV, 34% of their mean size (0.10 eV without RPBE)", "signs": "agree"}, "in_rev-vdW-DF2": {"bonded": "B to 2 Al and 1 Rh; C to 2 Al and 1 Rh", "bonds_to_the_slab_Å": {"B1–Rh(s)": [2.01], "B1–Al(s)": [2.22, 2.22], "C2–Rh(s)": [1.99], "C2–Al(s)": [2.1, 2.1]}, "own_bonds_Å": {"B1–C2": 1.43}, "bader_charge_e": -1.43, "bader_charges_e": {"B1": 0.64, "C2": -2.07}, "work_function_eV": {"clean": 5.05, "with_it": 5.19}, "d_band_centre_of_the_bonded_atoms_when_clean_eV": -1.61, "largest_move_of_a_slab_atom_Å": 0.15, "wavenumbers_cm-1": "377 381 434 473 531 1274", "poses_and_their_eV_above_it_on_the_structures_mesh": [["B to 2 Al and 1 Rh; C to 2 Al and 1 Rh", 0.0], ["B to 1 Al and 2 Rh; C to 2 Al and 1 Rh", 0.34]], "structure_Å": "B1 0.00 0.00 1.25; C2 1.16 -0.82 1.13; Al(s) -0.32 -1.79 -0.01; Al(s) 1.58 0.89 -0.01; Rh(s) -1.21 0.85 -0.11; Rh(s) 2.42 -1.71 -0.12"}, "run_times": ["a search for a fragment's poses with the learned potential PET-MAD (66 atoms): 77 s on 16 vCPUs (Intel Xeon).", "relaxations with a learned potential, and not DFT (66 atoms): 6 s on one shared H100.", "rev-vdW-DF2 relaxation of a slab, 4 runs (64 to 66 atoms): 21 to 100 s each on 16 vCPUs (AMD EPYC, Intel Xeon).", "rev-vdW-DF2 single point on a slab, with a search for lower electronic states, 3 runs (64 to 66 atoms): 17 to 204 s each on 16 vCPUs (AMD EPYC).", "r²SCAN+rVV10 single point on a slab, with a search for lower electronic states, 2 runs (64 to 66 atoms): 63 to 75 s each on 16 vCPUs (AMD EPYC).", "optB88-vdW single point on a slab, with a search for lower electronic states, 2 runs (64 to 66 atoms): 27 s each on 16 vCPUs (AMD EPYC).", "RPBE single point on a slab, with a search for lower electronic states, 2 runs (64 to 66 atoms): 27 to 28 s each on 16 vCPUs (AMD EPYC, Intel Xeon).", "rev-vdW-DF2 force constants of an adsorbate by finite differences in the DFT code (66 atoms): 111 s on 16 vCPUs (AMD EPYC)."]}